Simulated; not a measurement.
{"formula": "SiSe2", "space_group": "Ibam", "property": "point defect", "of": {"defect": "N on Se's site"}, "method": {"name": "HSE06 supercell at one k-point, with the atoms relaxed from where r²SCAN+rVV10 left them after a search in PBEsol, and corrected for its size, with r²SCAN+rVV10's changes of energy in a larger supercell of 96 atoms", "program": "VASP 6.6.1, with our DFT code for the band gap and the permittivities, and pydefect 0.10.1 for the correction", "known_error": "Only two deep acceptors' levels were checked, which were 0.06 and 0.13 eV deeper than measured; it binds localised holes less deeply than our study in r²SCAN, by up to 2 eV in the widest gaps; those tests had no larger supercell and no relaxation in the hybrid."}, "notes": ["Charges from +1 to −1 were calculated, in a supercell of 48 atoms whose images lie 11.7 Å apart. There, at one mean-value k-point, away from Γ, VASP relaxed 16 defect structures with PBEsol, and then, with r²SCAN+rVV10, the best at each charge that the defect held. A relaxation stops, often at its first step in the second functional, once it is predicted to gain under 4 meV more in the first or 8 meV in the second, and that gain is counted. One that runs out of steps may have up to 50 meV left. The size correction (after Kumagai and Oba) uses a static permittivity of 4.3 to 9.2 by axis.", "Only the nearest neighbours are listed, so longer bonds may be left out.", "The remaining notes are on the crystal's structure and ground state.", "A real form can lie above another if it is made at high pressure or temperature. DFT can also misrank two forms, as r²SCAN puts rutile above anatase, and hcp Co above bcc.", "The gap in r²SCAN+rVV10 is typically 20 to 30% too narrow, by our tests."], "caution": "Some of these results are doubtful; see the notes after them.", "structure": {"cell": {"a": 5.999, "b": 9.57, "c": 5.849}, "sites": [["Si", "4a", 0, 0, 0.25], ["Se", "8j", 0.2146, 0.1244, 0]], "relaxed_in": "r²SCAN+rVV10", "starting_structure": "a measured one from the Crystallography Open Database"}, "values": {"host_band_gap_eV": 2.7, "stable_charges": [1, 0, -1], "further_charges_may_be_stable": true, "transition_levels": [{"charges": "+1/0", "above_valence_band_eV": 0.32, "below_conduction_band_eV": 2.38}, {"charges": "0/-1", "above_valence_band_eV": 0.71, "below_conduction_band_eV": 1.99}], "capture_of_a_carrier": {"charge_before": 0, "captures": "electron", "zero_phonon_line_eV": 1.99, "relaxation_energy_eV": 0.88, "mean_phonon_energy_meV": 50, "huang_rhys_factor": null, "classical_barrier_to_nonradiative_capture_eV": 0.35, "emission_peak_if_radiative_eV": 1.11, "emission_width_at_300_K_eV": 0.57}}, "ground_state": {"method": "r²SCAN+rVV10", "program": "our DFT code", "energy_above_hull_meV_per_atom": 15, "magnetic_order": "none"}, "notes_on_the_results": {"notes": ["VASP then relaxed the perfect cell and four of the defect's structures in HSE06, on the same lattice but without dispersion forces. The perfect cell's atoms moved by up to 0.02 Å, which gained 0.07 eV, and the defect's structures were given the same moves beforehand. The valence-band top is the perfect cell's highest level, moved by r²SCAN's step from its k-point to the true top. The gap of 2.70 eV is HSE06's by our DFT code on r²SCAN's structure, plus the 0.08 eV by which relaxing widened it at the cell's k-point.", "With r²SCAN+rVV10, VASP also relaxed the states that are stable or nearly so in a larger supercell, of 96 atoms whose images lie 15.1 Å apart, and corrected them likewise. That changed their energies by +0.18 eV at +1, +0.02 eV at 0 and −0.05 eV at −1. HSE06 wasn't run in that cell, and its energies at those charges are given the same changes.", "As the Fermi level rises through the gap, the defect's charge goes from +1 to 0, then −1. (+1/0) lies 0.32 eV above the valence-band top and 2.38 eV below the conduction-band bottom. (0/−1) lies 0.71 eV above the valence-band top and 1.99 eV below the conduction-band bottom.", "Counting from the valence-band top, the study from r²SCAN+rVV10's energies, in HSE06's gap of 2.62 eV on r²SCAN's structure, has (0/−1) at 1.04 eV. That study's energy at a charge of 0 isn't plain r²SCAN's, whose self-interaction tends to spread a carrier. The trapped hole's energy is taken from its orbital, as calculated in the same structure without that carrier.", "At a charge of −1, it has 2 Si at 1.67 Å, where Se had 2 Si at 2.27 Å, and lies 0.7 Å off the site. At a charge of 0, with one unpaired electron and 91% of the atoms' spin on one N and one Se, it has 2 Si at 1.68 Å, where Se had 2 Si at 2.27 Å, and lies 0.9 Å off the site. At a charge of +1, it has 2 Si at 1.64 Å, where Se had 2 Si at 2.27 Å, and lies 1.3 Å off the site, and one Se atom has moved 0.9 Å towards the defect's site, and two Se have formed a bond of 2.53 Å.", "The defect's own relaxation in HSE06 gained 0.02 eV at +1, 0.01 eV at 0 and 0.01 eV at −1. With self-interaction taken out, the study in r²SCAN traps a hole 1.04 eV from the valence-band top, at a charge of 0. Methods can differ by half an eV or more on such a carrier, even on one structure.", "At a charge of 0 the defect can capture an electron from the conduction-band bottom, which frees 1.99 eV. The atoms then move, by 5.4 amu^½ Å in mass-weighted distance, and give 0.88 eV to phonons, so the emission peaks at 1.11 eV. Of that relaxation, 0.08 eV is the correction for the cell's size, mostly for the ions' polarisation beyond it. The motion and its forces are only those within the cell. By the forces that set off that motion, the phonons' mean energy is 50 meV, and so the Huang–Rhys factor is 18. That makes the band 0.49 eV wide at half its height in the cold, and 0.57 eV at 300 K. The two states' parabolas cross 0.35 eV up, which is the classical barrier to capture without light. Any error in HSE06's gap passes into these energies. Stiff modes rule the phonons' mean energy, and far softer ones the atoms' motion, so that Huang–Rhys factor can't be trusted. In our one test, HSE06 put the emission of C in GaN 0.6 eV too low.", "At a charge of +1 at least one starting structure didn't settle, or rearranged the whole cell, and is left out.", "No starting structure put a second hole into the first one's distortion, so a state with two may lie lower than any here, which would deepen its level or add one.", "HSE06 often makes so wide a gap too narrow, by a few tenths of an eV or, in the widest, by over 2 eV, so levels may lie further from one edge or both than is given, and one just inside the true gap may be missed.", "The remaining notes are on the crystal's structure and ground state.", "The crystal lies 15 meV per atom above another structure of this formula, one built by analogy with a form of SiS₂, in space group P2_1/c, whose strongest bonds, judged by their lengths, form layers."]}, "run_times": {"this_property": ["Our DFT code, r²SCAN single point, 2 runs (6 atoms): 4 s (72 k-points) and 8 s (245 k-points) on 4 vCPUs (Intel Xeon 6975P-C).", "Our DFT code, r²SCAN single point with band energies, 3 runs (6 atoms): from 4 s (5×5×5 k-mesh, bands at 4 k-points) to 15 s (72 k-points, bands at 78 k-points) on 4 vCPUs, summing to 25 s.", "Our DFT code, HSE06 single point with band energies (6 atoms, 4×4×4 k-mesh, bands at 2 k-points): 30 s on 16 vCPUs (Intel Xeon).", "Our DFT code, r²SCAN DFPT Γ-point phonons, permittivity and Born charges with their ground state (6 atoms, 5×5×5 k-mesh, further k-points of its own for the field's response): 60 s on 4 vCPUs (Intel Xeon Platinum 8488C).", "pydefect, finite-size charge corrections, 29 runs: 2 to 3 s each on 4 vCPUs, summing to 65 s.", "Its runs, timed or not, include those on the perfect crystal, and the semilocal search for the defect's structures."]}}